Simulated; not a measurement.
{"formula": "TiAl3", "space_group": "I4/mmm", "property": "vacancy", "of": {"defect": "Al vacancy", "site": ["Al", "2b", 0, 0, 0.5], "charge": 0}, "method": {"name": "r²SCAN supercell, relaxed in a fixed cell", "program": "dft", "known_error": "In 25 pure metals the vacancy's energy was 0.3 eV from the measured one on average and up to 1.1 eV off; no alloy or metallic compound was checked, and of magnetic compounds only two oxides, whose O vacancies were 0.3 and 0.9 eV too high."}, "notes": ["It is in a supercell of 64 atoms that repeats every 10.8 Å.", "In the compound the chemical potential of Al is at most its element's, and wherever it is lower, the vacancy costs less by as much.", "An element's sites are numbered in the order in which the structure lists them."], "caution": "Some of these results are doubtful; see the notes after them.", "structure": {"cell": {"a": 3.824, "c": 8.562}, "sites": [["Ti", "2a", 0, 0, 0], ["Al", "2b", 0, 0, 0.5], ["Al", "4d", 0, 0.5, 0.25]], "relaxed_in": "r²SCAN", "starting_structure": "a calculated one from the Materials Project"}, "values": {"formation_energy_with_its_atom_put_in_its_element_eV": 2.56, "the_same_with_no_atom_moved_eV": 2.59, "element_as": "fcc Al (space group Fm-3m)", "change_of_net_moment_muB": null}, "ground_state": {"method": "r²SCAN", "program": "dft", "energy_above_hull_meV_per_atom": 9, "magnetic_order": "none"}, "notes_on_the_results": {"notes": ["Of the sites that DFT relaxed, the cheapest is Al1.", "Relaxing moves the nearest atoms: 4 Ti by 0.01 Å outwards on average; 8 Al by 0.02 Å inwards on average.", "A learned potential (PET-OMat) gave DFT its first guesses, and found no other low minimum by pushing the atoms around this vacancy. Also relaxed: Al2, 0.21 eV higher (its largest move is Al's 0.04 Å).", "It came out with a moment of 1.7 μB, which isn't settled, since r²SCAN gives false moments to some non-magnetic metals.", "The remaining notes are on the crystal's structure and ground state.", "The crystal lies 9 meV per atom above another structure of this formula, in space group I4/mmm too but with its atoms arranged differently."]}, "run_times": {"this_property": ["The learned potential PET-OMat, relaxations of a supercell with a vacancy (63 atoms, 2 defect positions): 33 s on 16 vCPUs (Intel Xeon).", "r²SCAN relaxation in a fixed cell, 4 runs (16 k-points): from 12 s (63 atoms, 4 steps) to 31 s (63 atoms, spin-polarised, 2 steps) on 16 vCPUs (AMD EPYC), summing to 83 s.", "r²SCAN single point, 9 runs (63 atoms): from 13 s (16 k-points) to 91 s (16 k-points, spin-polarised) on 16 vCPUs (AMD EPYC), summing to 5.9 min.", "r²SCAN single point, 2 runs (4 atoms): 4 s (256 k-points) and 7 s (2,304 k-points) on 4 vCPUs (AMD EPYC).", "Together these used 2.1 vCPU-hours.", "Its runs, timed or not, include those on the perfect crystal, but not any shared ones behind its element's energy."]}}